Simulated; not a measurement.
{"formula": "VRuRh", "space_group": "P6_3/mmc", "property": "relaxed structure and formation energy", "method": {"name": "r²SCAN", "program": "dft", "known_error": "On alloys and other crystals with few anions or none in our tests, it missed measured formation enthalpies by 0.05 eV per atom and volumes by 1.5% on average. Its competing phases and elements may have used any of our builds. Put on one zero, their energies agreed within 0.13 meV per atom in nine of ten, but about one magnetic run in fifty ended in another state."}, "notes": ["A learned potential took the relaxation's first steps, and DFT finished it. No distortion of lower symmetry was looked for, except any that an order of spins or orbitals brings, so the crystal may be unstable against one.", "The hull is built from a list of measured and predicted phases of these elements, in the same method. Most of those were relaxed by a learned potential and then loosely by DFT, which in a few left the potential's cell as it was.", "In our tests the cohesive energies of 22 transition metals missed by 0.4 eV per atom on average, and a compound carries its elements' errors in proportion.", "The states at the Fermi level are averaged over about 0.1 eV.", "The formation energy is relative to bcc V, hcp Ru and fcc Rh.", "Our list of phases has no other structure of this formula, so none was compared."], "structure": {"cell": {"a": 4.197, "c": 5.294}, "sites": [["V", "2c", "1/3", "2/3", 0.25], ["Ru", "2a", 0, 0, 0], ["Rh", "2d", "1/3", "2/3", 0.75]], "relaxed_in": "r²SCAN", "before_relaxation": {"source": "a calculated one from the Alexandria database", "space_group": "P6_3/mmc", "cell": {"a": 4.231, "c": 5.351}, "sites": [["V", "2c", "1/3", "2/3", 0.25], ["Ru", "2a", 0, 0, 0], ["Rh", "2d", "1/3", "2/3", 0.75]]}}, "values": {"formation_energy_eV_per_atom": -0.317, "energy_above_hull_meV_per_atom": 37, "cohesive_energy_eV_per_atom": 5.79, "band_gap_eV": 0.0, "states_at_fermi_level_per_eV_per_atom": 0.57, "unenhanced_sommerfeld_coefficient_mJ_per_K2_per_mol_of_atoms": 1.35, "density_g_per_cm3": 10.48, "volume_Å3_per_atom": 13.46, "magnetic_order": "none", "dimensions_of_bonding": 3, "is_polar": false, "nearest_neighbours_Å": {"V–Rh": 2.42, "Ru–Ru": 2.65}, "neighbours": {"V": "5 Rh (3 at 2.42 and 2 at 2.65 Å) and 6 Ru at 2.76 Å", "Ru": "2 Ru at 2.65 Å, 6 V at 2.76 Å and 6 Rh at 2.76 Å", "Rh": "5 V (3 at 2.42 and 2 at 2.65 Å) and 6 Ru at 2.76 Å"}, "shortest_distances_of_other_pairs_Å": {"V–V": 3.59, "Rh–Rh": 3.59}, "lowest_mixture_of_other_formulas": [{"formula": "V3Ru5", "space_group": "Pbam", "share_of_atoms": 0.5, "formation_energy_eV_per_atom": -0.29, "structure_is_by_analogy": true}, {"formula": "VRh3", "space_group": "P6_3/mmc", "share_of_atoms": 0.444, "formation_energy_eV_per_atom": -0.424, "structure_is_from": "the Materials Project"}, {"formula": "V5Ru3", "space_group": "Cmmm", "share_of_atoms": 0.056, "formation_energy_eV_per_atom": -0.367, "structure_is_from": "Alexandria"}], "energy_above_that_mixture_meV_per_atom": 37}, "notes_on_the_results": {"notes": ["The VRh₃ in the mixture lies 9 meV per atom below a measured form, which is in space group Pm-3m (COD 1523066).", "No lower state came from starting with parallel or opposed spins."]}, "run_times": {"relaxation_and_ground_state": ["The learned potential PET-OMat, first guess at the structure, which DFT may not use (6 atoms): 12 s on 4 vCPUs (AMD EPYC).", "r²SCAN single point, 8 runs (6 atoms): from 7 s (800 k-points, light settings) to 16 s (800 k-points, spin-polarised, light settings) on 4 vCPUs (AMD EPYC), summing to 84 s.", "r²SCAN single point, 4 runs (12 atoms, spin-polarised, light settings): from 10 s (400 k-points) to 19 s (432 k-points) on 16 vCPUs (AMD EPYC), summing to 61 s.", "r²SCAN relaxation (6 atoms, 567 k-points, 5 steps): 10 s on 4 vCPUs (AMD EPYC).", "r²SCAN relaxation (6 atoms, 1,440 k-points, 4 steps): 8 s on 16 vCPUs (AMD EPYC).", "r²SCAN single point with band energies (6 atoms, 800 k-points, bands at 228 k-points): 12 s on 4 vCPUs (AMD EPYC).", "Together these used 26 vCPU-minutes."]}}